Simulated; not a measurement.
{"material": "amorphous Ba₀.₇Al₀.₃O₁.₁₅ on GaN", "family": "amorphous insulators on GaN and silicon carbide", "design": {"channel": "GaN", "host": "Ba", "guest": "Al", "share": 0.3, "nitrogen": 0}, "what": "one periodic stack of amorphous Ba₀.₇Al₀.₃O₁.₁₅ and GaN(0001), with two interfaces", "formula": "Al14Ba33Ga120H18N120O63", "method": "Quenched from the melt with the learned potential PET-MAD, and partly relaxed in r²SCAN with the channel's inner planes held. The barriers use this stack's line-up, HSE06 edges for the channel, and dielectric-dependent PBE0 edges for the vibrating glass. The channel is two mirrored halves, whose backs are capped with hydrogen and face each other across a gap.", "check_against_measurements": {"summary": "Barriers for holes were compared with 18 photoemission values from three groups, mostly of simple oxides on GaN. A change of insulator within one group's values was 0.63 eV off, against 1.03 eV for predicting no change, but among the metal oxides alone it was hardly better than predicting no change. Barriers for electrons failed the same check (1.6 eV off, no better than no change), and oxynitrides, the interface's own dipole and the other properties are unchecked.", "properties": {"barrier for holes": {"bar": "missed, with an error in a change of 0.63 eV, where 0.5 was allowed and predicting no change gives 1.03", "least_change_taken_as_resolved": "0.65 eV"}}, "failed": {"barrier for electrons": "an error in a change of 1.63 eV, against a bar of 0.50 and 1.60 for predicting no change"}}, "known_limit": "Against 12 measured cases on GaN and SiC, ten of this method's conduction edges were within about 0.8 eV, as often high as low. MgO's was about 3 eV too low, and that of an oxide of Al and Ti 1.5 eV too high. So a change in the barrier for electrons between insulators was no better than predicting none.", "caveats": ["By our own rule, a cell is partly crystallised if its cations' strongest Bragg peak is over half a perfect crystal's. Glassy ones have 0.15 to 0.4 of it, and some lie between.", "The hybrid's gaps of these glasses can miss those of real films by about 2 eV either way. Silica's is 9.9 eV against a measured 8.9 (Afanas'ev and Stesmans, 2000), and MgO's barriers on GaN are 2.3 eV for holes and 0.1 for electrons, against a measured 1.2 and 2.8 (Supardan and colleagues, 2019)."], "quench_ps": 13.8, "partly_crystallised": false, "strongest_bragg_peak_of_the_cations": 0.156, "barriers_ev": {"electrons": 0.908, "holes": 0.665}, "r2scan_gap_at_one_k_point_ev": 2.092, "largest_force_left_ev_angstrom": 0.111, "structure_from_learned_potential": {"lattice_angstrom": [[9.567, 5.524, 0.0], [-9.567, 5.524, 0.0], [0.0, 0.0, 51.977]], "sites_fractional": [["Ga", 0.0017, 0.505, 0.5393], ["Ga", 0.1728, 0.8462, 0.543], ["Ga", 0.9983, 0.0011, 0.5289], ["Ga", 0.1454, 0.316, 0.537], ["Ga", 0.3264, 0.6644, 0.5431], ["Ga", 0.3277, 0.1738, 0.5416], ["Ga", 0.4981, 0.5034, 0.5424], ["Ga", 0.6754, 0.8373, 0.5429], ["Ga", 0.5081, 0.0038, 0.5424], ["Ga", 0.6675, 0.3343, 0.5409], ["Ga", 0.833, 0.6665, 0.5406], ["Ga", 0.8559, 0.1748, 0.5364], ["N", 0.1676, 0.6764, 0.5287], ["N", 0.341, 0.0099, 0.5292], ["N", 0.1664, 0.1656, 0.5241], ["N", 0.3222, 0.4923, 0.5296], ["N", 0.5012, 0.8303, 0.5301], ["N", 0.5002, 0.3363, 0.5289], ["N", 0.6675, 0.6691, 0.5286], ["N", 0.8296, 0.9985, 0.525], ["N", 0.678, 0.1701, 0.5289], ["N", 0.8324, 0.5015, 0.5272], ["N", 0.0005, 0.8336, 0.5276], ["N", 0.0028, 0.347, 0.5237], ["Ga", 0.1676, 0.6681, 0.4909], ["Ga", 0.3346, 0.0014, 0.4913], ["Ga", 0.1702, 0.1693, 0.4875], ["Ga", 0.3327, 0.5003, 0.4911], ["Ga", 0.4999, 0.8326, 0.4916], ["Ga", 0.5003, 0.3343, 0.491], ["Ga", 0.6666, 0.667, 0.4909], ["Ga", 0.829, 0.9987, 0.4879], ["Ga", 0.667, 0.1672, 0.4906], ["Ga", 0.8329, 0.4994, 0.4901], ["Ga", 0.0004, 0.8291, 0.4893], ["Ga", 0.0005, 0.3358, 0.4877], ["N", 0.0, 0.5, 0.4775], ["N", 0.1667, 0.8333, 0.4775], ["N", 0.0, 0.0, 0.4775], ["N", 0.1667, 0.3333, 0.4775], ["N", 0.3333, 0.6667, 0.4775], ["N", 0.3333, 0.1667, 0.4775], ["N", 0.5, 0.5, 0.4775], ["N", 0.6667, 0.8333, 0.4775], ["N", 0.5, 0.0, 0.4775], ["N", 0.6667, 0.3333, 0.4775], ["N", 0.8333, 0.6667, 0.4775], ["N", 0.8333, 0.1667, 0.4775], ["Ga", 0.0, 0.5, 0.4399], ["Ga", 0.1667, 0.8333, 0.4399], ["Ga", 0.0, 0.0, 0.4399], ["Ga", 0.1667, 0.3333, 0.4399], ["Ga", 0.3333, 0.6667, 0.4399], ["Ga", 0.3333, 0.1667, 0.4399], ["Ga", 0.5, 0.5, 0.4399], ["Ga", 0.6667, 0.8333, 0.4399], ["Ga", 0.5, 0.0, 0.4399], ["Ga", 0.6667, 0.3333, 0.4399], ["Ga", 0.8333, 0.6667, 0.4399], ["Ga", 0.8333, 0.1667, 0.4399], ["N", 0.1667, 0.6667, 0.4276], ["N", 0.3333, 1.0, 0.4276], ["N", 0.1667, 0.1667, 0.4276], ["N", 0.3333, 0.5, 0.4276], ["N", 0.5, 0.8333, 0.4276], ["N", 0.5, 0.3333, 0.4276], ["N", 0.6667, 0.6667, 0.4276], ["N", 0.8333, 1.0, 0.4276], ["N", 0.6667, 0.1667, 0.4276], ["N", 0.8333, 0.5, 0.4276], ["N", 0.0, 0.8333, 0.4276], ["N", 1.0, 0.3333, 0.4276], ["Ga", 0.1667, 0.6667, 0.3899], ["Ga", 0.3333, 1.0, 0.3899], ["Ga", 0.1667, 0.1667, 0.3899], ["Ga", 0.3333, 0.5, 0.3899], ["Ga", 0.5, 0.8333, 0.3899], ["Ga", 0.5, 0.3333, 0.3899], ["Ga", 0.6667, 0.6667, 0.3899], ["Ga", 0.8333, 1.0, 0.3899], ["Ga", 0.6667, 0.1667, 0.3899], ["Ga", 0.8333, 0.5, 0.3899], ["Ga", 0.0, 0.8333, 0.3899], ["Ga", 1.0, 0.3333, 0.3899], ["N", 0.0, 0.5, 0.3776], ["N", 0.1667, 0.8333, 0.3776], ["N", 0.0, 0.0, 0.3776], ["N", 0.1667, 0.3333, 0.3776], ["N", 0.3333, 0.6667, 0.3776], ["N", 0.3333, 0.1667, 0.3776], ["N", 0.5, 0.5, 0.3776], ["N", 0.6667, 0.8333, 0.3776], ["N", 0.5, 0.0, 0.3776], ["N", 0.6667, 0.3333, 0.3776], ["N", 0.8333, 0.6667, 0.3776], ["N", 0.8333, 0.1667, 0.3776], ["Ga", 0.0, 0.5, 0.3399], ["Ga", 0.1667, 0.8333, 0.3399], ["Ga", 0.0, 0.0, 0.3399], ["Ga", 0.1667, 0.3333, 0.3399], ["Ga", 0.3333, 0.6667, 0.3399], ["Ga", 0.3333, 0.1667, 0.3399], ["Ga", 0.5, 0.5, 0.3399], ["Ga", 0.6667, 0.8333, 0.3399], ["Ga", 0.5, 0.0, 0.3399], ["Ga", 0.6667, 0.3333, 0.3399], ["Ga", 0.8333, 0.6667, 0.3399], ["Ga", 0.8333, 0.1667, 0.3399], ["N", 0.1667, 0.6667, 0.3276], ["N", 0.3333, 1.0, 0.3276], ["N", 0.1667, 0.1667, 0.3276], ["N", 0.3333, 0.5, 0.3276], ["N", 0.5, 0.8333, 0.3276], ["N", 0.5, 0.3333, 0.3276], ["N", 0.6667, 0.6667, 0.3276], ["N", 0.8333, 1.0, 0.3276], ["N", 0.6667, 0.1667, 0.3276], ["N", 0.8333, 0.5, 0.3276], ["N", 0.0, 0.8333, 0.3276], ["N", 1.0, 0.3333, 0.3276], ["H", 0.3333, 1.0, 0.308], ["H", 0.1667, 0.1667, 0.308], ["H", 0.3333, 0.5, 0.308], ["H", 0.5, 0.8333, 0.308], ["H", 0.6667, 0.6667, 0.308], ["H", 0.6667, 0.1667, 0.308], ["H", 0.8333, 0.5, 0.308], ["H", 0.0, 0.8333, 0.308], ["H", 1.0, 0.3333, 0.308], ["Ga", 0.0069, 0.5023, 0.0002], ["Ga", 0.1663, 0.839, 0.9978], ["Ga", 0.9955, 0.9958, 0.0072], ["Ga", 0.1693, 0.3326, 0.9997], ["Ga", 0.3373, 0.6683, 0.9997], ["Ga", 0.3396, 0.1669, 0.9983], ["Ga", 0.5167, 0.5008, 0.0053], ["Ga", 0.6632, 0.8341, 0.998], ["Ga", 0.4997, 0.999, 0.9977], ["Ga", 0.6673, 0.3488, 0.0017], ["Ga", 0.8171, 0.6513, 0.0028], ["Ga", 0.8392, 0.1751, 0.996], ["N", 0.1705, 0.6723, 0.0116], ["N", 0.3349, 0.0005, 0.0116], ["N", 0.1673, 0.1625, 0.0117], ["N", 0.3411, 0.4987, 0.0115], ["N", 0.5022, 0.8366, 0.0126], ["N", 0.4962, 0.3271, 0.0152], ["N", 0.6687, 0.6775, 0.0146], ["N", 0.8304, 0.0033, 0.0109], ["N", 0.6691, 0.1743, 0.0091], ["N", 0.8421, 0.5008, 0.014], ["N", 0.9903, 0.8245, 0.0121], ["N", 0.0043, 0.3344, 0.0126], ["Ga", 0.1674, 0.6678, 0.0493], ["Ga", 0.3342, 0.0, 0.0491], ["Ga", 0.1695, 0.1686, 0.0502], ["Ga", 0.3335, 0.5003, 0.0498], ["Ga", 0.5001, 0.8339, 0.0496], ["Ga", 0.4991, 0.3312, 0.0517], ["Ga", 0.6675, 0.6696, 0.0514], ["Ga", 0.8301, 0.0005, 0.0498], ["Ga", 0.6668, 0.1669, 0.0485], ["Ga", 0.835, 0.4994, 0.051], ["Ga", 0.9999, 0.8305, 0.0506], ["Ga", 0.9998, 0.333, 0.0496], ["N", 0.0, 0.5, 0.0623], ["N", 0.1667, 0.8333, 0.0623], ["N", 0.0, 0.0, 0.0623], ["N", 0.1667, 0.3333, 0.0623], ["N", 0.3333, 0.6667, 0.0623], ["N", 0.3333, 0.1667, 0.0623], ["N", 0.5, 0.5, 0.0623], ["N", 0.6667, 0.8333, 0.0623], ["N", 0.5, 0.0, 0.0623], ["N", 0.6667, 0.3333, 0.0623], ["N", 0.8333, 0.6667, 0.0623], ["N", 0.8333, 0.1667, 0.0623], ["Ga", 0.0, 0.5, 0.0999], ["Ga", 0.1667, 0.8333, 0.0999], ["Ga", 0.0, 0.0, 0.0999], ["Ga", 0.1667, 0.3333, 0.0999], ["Ga", 0.3333, 0.6667, 0.0999], ["Ga", 0.3333, 0.1667, 0.0999], ["Ga", 0.5, 0.5, 0.0999], ["Ga", 0.6667, 0.8333, 0.0999], ["Ga", 0.5, 0.0, 0.0999], ["Ga", 0.6667, 0.3333, 0.0999], ["Ga", 0.8333, 0.6667, 0.0999], ["Ga", 0.8333, 0.1667, 0.0999], ["N", 0.1667, 0.6667, 0.1123], ["N", 0.3333, 1.0, 0.1123], ["N", 0.1667, 0.1667, 0.1123], ["N", 0.3333, 0.5, 0.1123], ["N", 0.5, 0.8333, 0.1123], ["N", 0.5, 0.3333, 0.1123], ["N", 0.6667, 0.6667, 0.1123], ["N", 0.8333, 1.0, 0.1123], ["N", 0.6667, 0.1667, 0.1123], ["N", 0.8333, 0.5, 0.1123], ["N", 0.0, 0.8333, 0.1123], ["N", 1.0, 0.3333, 0.1123], ["Ga", 0.1667, 0.6667, 0.1499], ["Ga", 0.3333, 1.0, 0.1499], ["Ga", 0.1667, 0.1667, 0.1499], ["Ga", 0.3333, 0.5, 0.1499], ["Ga", 0.5, 0.8333, 0.1499], ["Ga", 0.5, 0.3333, 0.1499], ["Ga", 0.6667, 0.6667, 0.1499], ["Ga", 0.8333, 1.0, 0.1499], ["Ga", 0.6667, 0.1667, 0.1499], ["Ga", 0.8333, 0.5, 0.1499], ["Ga", 0.0, 0.8333, 0.1499], ["Ga", 1.0, 0.3333, 0.1499], ["N", 0.0, 0.5, 0.1622], ["N", 0.1667, 0.8333, 0.1622], ["N", 0.0, 0.0, 0.1622], ["N", 0.1667, 0.3333, 0.1622], ["N", 0.3333, 0.6667, 0.1622], ["N", 0.3333, 0.1667, 0.1622], ["N", 0.5, 0.5, 0.1622], ["N", 0.6667, 0.8333, 0.1622], ["N", 0.5, 0.0, 0.1622], ["N", 0.6667, 0.3333, 0.1622], ["N", 0.8333, 0.6667, 0.1622], ["N", 0.8333, 0.1667, 0.1622], ["Ga", 0.0, 0.5, 0.1999], ["Ga", 0.1667, 0.8333, 0.1999], ["Ga", 0.0, 0.0, 0.1999], ["Ga", 0.1667, 0.3333, 0.1999], ["Ga", 0.3333, 0.6667, 0.1999], ["Ga", 0.3333, 0.1667, 0.1999], ["Ga", 0.5, 0.5, 0.1999], ["Ga", 0.6667, 0.8333, 0.1999], ["Ga", 0.5, 0.0, 0.1999], ["Ga", 0.6667, 0.3333, 0.1999], ["Ga", 0.8333, 0.6667, 0.1999], ["Ga", 0.8333, 0.1667, 0.1999], ["N", 0.1667, 0.6667, 0.2122], ["N", 0.3333, 1.0, 0.2122], ["N", 0.1667, 0.1667, 0.2122], ["N", 0.3333, 0.5, 0.2122], ["N", 0.5, 0.8333, 0.2122], ["N", 0.5, 0.3333, 0.2122], ["N", 0.6667, 0.6667, 0.2122], ["N", 0.8333, 1.0, 0.2122], ["N", 0.6667, 0.1667, 0.2122], ["N", 0.8333, 0.5, 0.2122], ["N", 0.0, 0.8333, 0.2122], ["N", 1.0, 0.3333, 0.2122], ["H", 0.3333, 1.0, 0.2318], ["H", 0.1667, 0.1667, 0.2318], ["H", 0.3333, 0.5, 0.2318], ["H", 0.5, 0.8333, 0.2318], ["H", 0.6667, 0.6667, 0.2318], ["H", 0.6667, 0.1667, 0.2318], ["H", 0.8333, 0.5, 0.2318], ["H", 0.0, 0.8333, 0.2318], ["H", 1.0, 0.3333, 0.2318], ["Al", 0.5564, 0.5283, 0.7617], ["O", 0.8518, 0.6519, 0.5757], ["Ba", 0.2903, 0.5424, 0.8899], ["O", 0.2761, 0.2005, 0.5738], ["O", 0.4019, 0.9728, 0.7576], ["Al", 0.8417, 0.4941, 0.5861], ["Ba", 0.9906, 0.0895, 0.8443], ["O", 0.144, 0.8696, 0.9645], ["O", 0.661, 0.4648, 0.7752], ["O", 0.3953, 0.5097, 0.6352], ["O", 0.8763, 0.8241, 0.8508], ["O", 0.08, 0.0677, 0.8894], ["Ba", 0.6434, 0.8847, 0.7606], ["O", 0.9688, 0.7625, 0.9127], ["O", 0.9446, 0.3391, 0.747], ["Ba", 0.8953, 0.2268, 0.7919], ["Ba", 0.7296, 0.3478, 0.6576], ["O", 0.3769, 0.1842, 0.7823], ["O", 0.635, 0.1907, 0.7905], ["O", 0.5414, 0.3577, 0.6351], ["O", 0.4464, 0.7889, 0.9181], ["O", 0.6202, 0.0886, 0.6338], ["Ba", 0.4325, 0.4735, 0.9458], ["Ba", 0.7541, 0.0089, 0.665], ["O", 0.874, 0.4665, 0.8018], ["Ba", 0.5165, 0.8156, 0.6015], ["O", 0.5, 0.8235, 0.6563], ["Ba", 0.8244, 0.7322, 0.8061], ["O", 0.97, 0.1406, 0.6279], ["O", 0.0044, 0.0284, 0.6759], ["O", 0.3075, 0.9228, 0.6415], ["Al", 0.2485, 0.8579, 0.778], ["Ba", 0.9061, 0.5548, 0.7501], ["Ba", 0.0102, 0.9954, 0.5908], ["O", 0.1464, 0.3943, 0.8035], ["Al", 0.4981, 0.8185, 0.9505], ["O", 0.0017, 0.4914, 0.965], ["Ba", 0.5459, 0.0975, 0.8451], ["O", 0.8759, 0.195, 0.9616], ["O", 0.6022, 0.3533, 0.829], ["Al", 0.6902, 0.371, 0.8], ["O", 0.1673, 0.8835, 0.5772], ["Al", 0.4102, 0.373, 0.65], ["O", 0.7021, 0.4197, 0.7045], ["O", 0.1633, 0.3319, 0.9645], ["Al", 0.0266, 0.9517, 0.7614], ["O", 0.4539, 0.4293, 0.6824], ["O", 0.9984, 0.2015, 0.5635], ["Al", 0.3296, 0.2272, 0.7529], ["Al", 0.4733, 0.97, 0.6537], ["Al", 0.5433, 0.4177, 0.7096], ["O", 0.4991, 0.9705, 0.963], ["Ba", 0.2583, 0.0481, 0.6832], ["O", 0.3718, 0.2086, 0.9646], ["Ba", 0.5672, 0.4188, 0.8761], ["O", 0.0736, 0.4096, 0.9197], ["O", 0.4291, 0.252, 0.7247], ["O", 0.0978, 0.8741, 0.7821], ["O", 0.0896, 0.3205, 0.6748], ["Al", 0.2597, 0.187, 0.884], ["O", 0.6255, 0.5907, 0.911], ["Ba", 0.656, 0.593, 0.6108], ["Ba", 0.7855, 0.8335, 0.8998], ["Ba", 0.3275, 0.5785, 0.6745], ["O", 0.5803, 0.6646, 0.7819], ["Ba", 0.613, 0.1628, 0.7251], ["O", 0.6423, 0.808, 0.9632], ["Ba", 0.9969, 0.1778, 0.7175], ["O", 0.8063, 0.1508, 0.8484], ["O", 0.7374, 0.878, 0.5767], ["O", 0.5367, 0.0189, 0.577], ["Ba", 0.0975, 0.8366, 0.8723], ["O", 0.8966, 0.9705, 0.7794], ["O", 0.3495, 0.6696, 0.9649], ["O", 0.6921, 0.3276, 0.903], ["O", 0.3628, 0.9415, 0.8065], ["O", 0.1272, 0.6015, 0.87], ["Ba", 0.118, 0.5902, 0.8204], ["Ba", 0.1743, 0.7083, 0.9347], ["Ba", 0.4238, 0.1356, 0.6032], ["O", 0.741, 0.972, 0.7159], ["Ba", 0.2079, 0.4878, 0.7575], ["O", 0.6823, 0.3468, 0.5767], ["Ba", 0.9037, 0.3493, 0.8816], ["O", 0.5905, 0.571, 0.7288], ["O", 0.8615, 0.5095, 0.6195], ["Ba", 0.4842, 0.1314, 0.9264], ["Ba", 0.2457, 0.4011, 0.5948], ["O", 0.9481, 0.8236, 0.7369], ["O", 0.3396, 0.2802, 0.9126], ["O", 0.3761, 0.4002, 0.7616], ["Al", 0.0793, 0.1831, 0.6554], ["Ba", 0.8001, 0.7757, 0.7024], ["O", 0.4933, 0.5321, 0.5766], ["Ba", 0.1392, 0.7086, 0.6077], ["O", 0.6664, 0.5023, 0.9789], ["Al", 0.0244, 0.3529, 0.9514], ["O", 0.298, 0.655, 0.5782], ["Ba", 0.8004, 0.189, 0.5965], ["O", 0.3525, 0.0946, 0.8775], ["O", 0.1874, 0.6829, 0.773], ["O", 0.9791, 0.4729, 0.5745], ["O", 0.2502, 0.2139, 0.6474], ["Al", 0.4559, 0.0845, 0.7849], ["O", 0.5109, 0.0686, 0.6825], ["Ba", 0.1275, 0.0847, 0.9411], ["Ba", 0.8048, 0.5404, 0.934], ["Ba", 0.3653, 0.3626, 0.8131], ["O", 0.1507, 0.1162, 0.7475], ["O", 0.2817, 0.3122, 0.8603]]}, "structure_after_r2scan": {"lattice_angstrom": [[9.567, 5.524, 0.0], [-9.567, 5.524, 0.0], [0.0, 0.0, 51.977]], "sites_fractional": [["Ga", 0.9999, 0.5013, 0.5393], ["Ga", 0.1704, 0.8421, 0.543], ["Ga", 0.9969, 0.0012, 0.5305], ["Ga", 0.1447, 0.314, 0.5367], ["Ga", 0.3244, 0.6605, 0.5427], ["Ga", 0.3265, 0.171, 0.5413], ["Ga", 0.497, 0.501, 0.5422], ["Ga", 0.6748, 0.8353, 0.5423], ["Ga", 0.5056, 0.998, 0.5419], ["Ga", 0.6656, 0.3307, 0.5407], ["Ga", 0.8313, 0.6626, 0.5413], ["Ga", 0.8536, 0.1717, 0.5365], ["N", 0.1655, 0.673, 0.5287], ["N", 0.339, 0.0063, 0.5293], ["N", 0.1656, 0.1637, 0.5241], ["N", 0.3215, 0.4899, 0.5293], ["N", 0.4995, 0.8259, 0.5296], ["N", 0.4991, 0.334, 0.5288], ["N", 0.6669, 0.6662, 0.5286], ["N", 0.8285, 0.9968, 0.5247], ["N", 0.6756, 0.1665, 0.5288], ["N", 0.8311, 0.4986, 0.5273], ["N", 0.9983, 0.8323, 0.5282], ["N", 0.001, 0.3435, 0.5238], ["Ga", 0.1672, 0.6678, 0.4909], ["Ga", 0.3343, 0.001, 0.4913], ["Ga", 0.1694, 0.1684, 0.4876], ["Ga", 0.3325, 0.4998, 0.491], ["Ga", 0.4998, 0.8319, 0.4915], ["Ga", 0.5001, 0.334, 0.491], ["Ga", 0.6667, 0.6667, 0.491], ["Ga", 0.8297, 0.9987, 0.4879], ["Ga", 0.667, 0.1667, 0.4907], ["Ga", 0.8328, 0.4994, 0.4902], ["Ga", 0.0, 0.8296, 0.4897], ["Ga", 0.0003, 0.3355, 0.4878], ["N", 0.0, 0.5, 0.4775], ["N", 0.1667, 0.8333, 0.4775], ["N", 0.0, 0.0, 0.4775], ["N", 0.1667, 0.3333, 0.4775], ["N", 0.3333, 0.6667, 0.4775], ["N", 0.3333, 0.1667, 0.4775], ["N", 0.5, 0.5, 0.4775], ["N", 0.6667, 0.8333, 0.4775], ["N", 0.5, 0.0, 0.4775], ["N", 0.6667, 0.3333, 0.4775], ["N", 0.8333, 0.6667, 0.4775], ["N", 0.8333, 0.1667, 0.4775], ["Ga", 0.0, 0.5, 0.4399], ["Ga", 0.1667, 0.8333, 0.4399], ["Ga", 0.0, 0.0, 0.4399], ["Ga", 0.1667, 0.3333, 0.4399], ["Ga", 0.3333, 0.6667, 0.4399], ["Ga", 0.3333, 0.1667, 0.4399], ["Ga", 0.5, 0.5, 0.4399], ["Ga", 0.6667, 0.8333, 0.4399], ["Ga", 0.5, 0.0, 0.4399], ["Ga", 0.6667, 0.3333, 0.4399], ["Ga", 0.8333, 0.6667, 0.4399], ["Ga", 0.8333, 0.1667, 0.4399], ["N", 0.1667, 0.6667, 0.4276], ["N", 0.3333, 1.0, 0.4276], ["N", 0.1667, 0.1667, 0.4276], ["N", 0.3333, 0.5, 0.4276], ["N", 0.5, 0.8333, 0.4276], ["N", 0.5, 0.3333, 0.4276], ["N", 0.6667, 0.6667, 0.4276], ["N", 0.8333, 1.0, 0.4276], ["N", 0.6667, 0.1667, 0.4276], ["N", 0.8333, 0.5, 0.4276], ["N", 0.0, 0.8333, 0.4276], ["N", 1.0, 0.3333, 0.4276], ["Ga", 0.1667, 0.6667, 0.3899], ["Ga", 0.3333, 1.0, 0.3899], ["Ga", 0.1667, 0.1667, 0.3899], ["Ga", 0.3333, 0.5, 0.3899], ["Ga", 0.5, 0.8333, 0.3899], ["Ga", 0.5, 0.3333, 0.3899], ["Ga", 0.6667, 0.6667, 0.3899], ["Ga", 0.8333, 1.0, 0.3899], ["Ga", 0.6667, 0.1667, 0.3899], ["Ga", 0.8333, 0.5, 0.3899], ["Ga", 0.0, 0.8333, 0.3899], ["Ga", 1.0, 0.3333, 0.3899], ["N", 0.0, 0.5, 0.3776], ["N", 0.1667, 0.8333, 0.3776], ["N", 0.0, 0.0, 0.3776], ["N", 0.1667, 0.3333, 0.3776], ["N", 0.3333, 0.6667, 0.3776], ["N", 0.3333, 0.1667, 0.3776], ["N", 0.5, 0.5, 0.3776], ["N", 0.6667, 0.8333, 0.3776], ["N", 0.5, 0.0, 0.3776], ["N", 0.6667, 0.3333, 0.3776], ["N", 0.8333, 0.6667, 0.3776], ["N", 0.8333, 0.1667, 0.3776], ["Ga", 0.0, 0.5, 0.3399], ["Ga", 0.1667, 0.8333, 0.3399], ["Ga", 0.0, 0.0, 0.3399], ["Ga", 0.1667, 0.3333, 0.3399], ["Ga", 0.3333, 0.6667, 0.3399], ["Ga", 0.3333, 0.1667, 0.3399], ["Ga", 0.5, 0.5, 0.3399], ["Ga", 0.6667, 0.8333, 0.3399], ["Ga", 0.5, 0.0, 0.3399], ["Ga", 0.6667, 0.3333, 0.3399], ["Ga", 0.8333, 0.6667, 0.3399], ["Ga", 0.8333, 0.1667, 0.3399], ["N", 0.1667, 0.6667, 0.3276], ["N", 0.3333, 1.0, 0.3276], ["N", 0.1667, 0.1667, 0.3276], ["N", 0.3333, 0.5, 0.3276], ["N", 0.5, 0.8333, 0.3276], ["N", 0.5, 0.3333, 0.3276], ["N", 0.6667, 0.6667, 0.3276], ["N", 0.8333, 1.0, 0.3276], ["N", 0.6667, 0.1667, 0.3276], ["N", 0.8333, 0.5, 0.3276], ["N", 0.0, 0.8333, 0.3276], ["N", 1.0, 0.3333, 0.3276], ["H", 0.3333, 1.0, 0.308], ["H", 0.1667, 0.1667, 0.308], ["H", 0.3333, 0.5, 0.308], ["H", 0.5, 0.8333, 0.308], ["H", 0.6667, 0.6667, 0.308], ["H", 0.6667, 0.1667, 0.308], ["H", 0.8333, 0.5, 0.308], ["H", 0.0, 0.8333, 0.308], ["H", 1.0, 0.3333, 0.308], ["Ga", 0.0056, 0.5008, 0.0001], ["Ga", 0.1668, 0.8387, 0.9969], ["Ga", 0.9951, 0.9952, 0.0071], ["Ga", 0.1669, 0.3315, 0.9993], ["Ga", 0.3376, 0.6677, 0.9991], ["Ga", 0.3393, 0.1659, 0.998], ["Ga", 0.5145, 0.5004, 0.0049], ["Ga", 0.6629, 0.8335, 0.9975], ["Ga", 0.4997, 0.999, 0.9986], ["Ga", 0.6673, 0.3486, 0.0014], ["Ga", 0.8166, 0.649, 0.0013], ["Ga", 0.8363, 0.1732, 0.9966], ["N", 0.1708, 0.6715, 0.0111], ["N", 0.3337, 0.9998, 0.0118], ["N", 0.167, 0.1626, 0.0116], ["N", 0.3392, 0.4976, 0.0113], ["N", 0.5019, 0.8347, 0.0127], ["N", 0.4963, 0.3279, 0.0149], ["N", 0.6689, 0.6757, 0.0139], ["N", 0.8296, 0.002, 0.011], ["N", 0.6682, 0.1743, 0.0098], ["N", 0.8418, 0.5005, 0.014], ["N", 0.9903, 0.8236, 0.0115], ["N", 0.0032, 0.3332, 0.0127], ["Ga", 0.1676, 0.6679, 0.0489], ["Ga", 0.3338, 0.9999, 0.049], ["Ga", 0.1695, 0.1686, 0.05], ["Ga", 0.3332, 0.5002, 0.0496], ["Ga", 0.5, 0.8335, 0.0495], ["Ga", 0.4991, 0.3312, 0.0514], ["Ga", 0.6678, 0.6696, 0.051], ["Ga", 0.8298, 0.0004, 0.0497], ["Ga", 0.6667, 0.1674, 0.0485], ["Ga", 0.835, 0.4996, 0.0508], ["Ga", 0.9995, 0.8298, 0.0501], ["Ga", 0.9998, 0.3331, 0.0496], ["N", 0.0, 0.5, 0.0623], ["N", 0.1667, 0.8333, 0.0623], ["N", 0.0, 0.0, 0.0623], ["N", 0.1667, 0.3333, 0.0623], ["N", 0.3333, 0.6667, 0.0623], ["N", 0.3333, 0.1667, 0.0623], ["N", 0.5, 0.5, 0.0623], ["N", 0.6667, 0.8333, 0.0623], ["N", 0.5, 0.0, 0.0623], ["N", 0.6667, 0.3333, 0.0623], ["N", 0.8333, 0.6667, 0.0623], ["N", 0.8333, 0.1667, 0.0623], ["Ga", 0.0, 0.5, 0.0999], ["Ga", 0.1667, 0.8333, 0.0999], ["Ga", 0.0, 0.0, 0.0999], ["Ga", 0.1667, 0.3333, 0.0999], ["Ga", 0.3333, 0.6667, 0.0999], ["Ga", 0.3333, 0.1667, 0.0999], ["Ga", 0.5, 0.5, 0.0999], ["Ga", 0.6667, 0.8333, 0.0999], ["Ga", 0.5, 0.0, 0.0999], ["Ga", 0.6667, 0.3333, 0.0999], ["Ga", 0.8333, 0.6667, 0.0999], ["Ga", 0.8333, 0.1667, 0.0999], ["N", 0.1667, 0.6667, 0.1123], ["N", 0.3333, 1.0, 0.1123], ["N", 0.1667, 0.1667, 0.1123], ["N", 0.3333, 0.5, 0.1123], ["N", 0.5, 0.8333, 0.1123], ["N", 0.5, 0.3333, 0.1123], ["N", 0.6667, 0.6667, 0.1123], ["N", 0.8333, 1.0, 0.1123], ["N", 0.6667, 0.1667, 0.1123], ["N", 0.8333, 0.5, 0.1123], ["N", 0.0, 0.8333, 0.1123], ["N", 1.0, 0.3333, 0.1123], ["Ga", 0.1667, 0.6667, 0.1499], ["Ga", 0.3333, 1.0, 0.1499], ["Ga", 0.1667, 0.1667, 0.1499], ["Ga", 0.3333, 0.5, 0.1499], ["Ga", 0.5, 0.8333, 0.1499], ["Ga", 0.5, 0.3333, 0.1499], ["Ga", 0.6667, 0.6667, 0.1499], ["Ga", 0.8333, 1.0, 0.1499], ["Ga", 0.6667, 0.1667, 0.1499], ["Ga", 0.8333, 0.5, 0.1499], ["Ga", 0.0, 0.8333, 0.1499], ["Ga", 1.0, 0.3333, 0.1499], ["N", 0.0, 0.5, 0.1622], ["N", 0.1667, 0.8333, 0.1622], ["N", 0.0, 0.0, 0.1622], ["N", 0.1667, 0.3333, 0.1622], ["N", 0.3333, 0.6667, 0.1622], ["N", 0.3333, 0.1667, 0.1622], ["N", 0.5, 0.5, 0.1622], ["N", 0.6667, 0.8333, 0.1622], ["N", 0.5, 0.0, 0.1622], ["N", 0.6667, 0.3333, 0.1622], ["N", 0.8333, 0.6667, 0.1622], ["N", 0.8333, 0.1667, 0.1622], ["Ga", 0.0, 0.5, 0.1999], ["Ga", 0.1667, 0.8333, 0.1999], ["Ga", 0.0, 0.0, 0.1999], ["Ga", 0.1667, 0.3333, 0.1999], ["Ga", 0.3333, 0.6667, 0.1999], ["Ga", 0.3333, 0.1667, 0.1999], ["Ga", 0.5, 0.5, 0.1999], ["Ga", 0.6667, 0.8333, 0.1999], ["Ga", 0.5, 0.0, 0.1999], ["Ga", 0.6667, 0.3333, 0.1999], ["Ga", 0.8333, 0.6667, 0.1999], ["Ga", 0.8333, 0.1667, 0.1999], ["N", 0.1667, 0.6667, 0.2122], ["N", 0.3333, 1.0, 0.2122], ["N", 0.1667, 0.1667, 0.2122], ["N", 0.3333, 0.5, 0.2122], ["N", 0.5, 0.8333, 0.2122], ["N", 0.5, 0.3333, 0.2122], ["N", 0.6667, 0.6667, 0.2122], ["N", 0.8333, 1.0, 0.2122], ["N", 0.6667, 0.1667, 0.2122], ["N", 0.8333, 0.5, 0.2122], ["N", 0.0, 0.8333, 0.2122], ["N", 1.0, 0.3333, 0.2122], ["H", 0.3333, 1.0, 0.2318], ["H", 0.1667, 0.1667, 0.2318], ["H", 0.3333, 0.5, 0.2318], ["H", 0.5, 0.8333, 0.2318], ["H", 0.6667, 0.6667, 0.2318], ["H", 0.6667, 0.1667, 0.2318], ["H", 0.8333, 0.5, 0.2318], ["H", 0.0, 0.8333, 0.2318], ["H", 1.0, 0.3333, 0.2318], ["Al", 0.5285, 0.4907, 0.7606], ["O", 0.8464, 0.6405, 0.5764], ["Ba", 0.2555, 0.4874, 0.888], ["O", 0.2729, 0.1903, 0.5738], ["O", 0.368, 0.9532, 0.7556], ["Al", 0.838, 0.4817, 0.5864], ["Ba", 0.9571, 0.0377, 0.843], ["O", 0.1464, 0.8682, 0.9635], ["O", 0.6319, 0.4227, 0.7726], ["O", 0.3889, 0.4846, 0.6358], ["O", 0.8537, 0.7764, 0.8518], ["O", 0.0553, 0.0237, 0.891], ["Ba", 0.6602, 0.8582, 0.764], ["O", 0.9526, 0.6992, 0.9107], ["O", 0.9165, 0.3026, 0.7466], ["Ba", 0.8792, 0.2114, 0.7947], ["Ba", 0.7064, 0.3116, 0.6581], ["O", 0.347, 0.1499, 0.7846], ["O", 0.6053, 0.1553, 0.7911], ["O", 0.5206, 0.3204, 0.634], ["O", 0.4451, 0.8197, 0.9189], ["O", 0.6013, 0.0551, 0.6332], ["Ba", 0.4285, 0.4557, 0.9454], ["Ba", 0.7312, 0.9751, 0.6656], ["O", 0.8464, 0.4392, 0.8003], ["Ba", 0.5138, 0.796, 0.6013], ["O", 0.4731, 0.7915, 0.6562], ["Ba", 0.7943, 0.675, 0.8073], ["O", 0.9386, 0.107, 0.6297], ["O", 0.989, 0.0026, 0.6769], ["O", 0.2908, 0.9057, 0.6419], ["Al", 0.2209, 0.8253, 0.7744], ["Ba", 0.8778, 0.5118, 0.7495], ["Ba", 0.0059, 0.9847, 0.5924], ["O", 0.1362, 0.3916, 0.8005], ["Al", 0.4991, 0.8232, 0.9506], ["O", 0.9982, 0.4862, 0.9649], ["Ba", 0.5291, 0.0749, 0.8453], ["O", 0.8652, 0.191, 0.9621], ["O", 0.5801, 0.3355, 0.8277], ["Al", 0.6608, 0.3369, 0.7988], ["O", 0.1645, 0.8724, 0.5775], ["Al", 0.3895, 0.3371, 0.6487], ["O", 0.682, 0.3849, 0.7049], ["O", 0.1556, 0.3272, 0.9641], ["Al", 0.9996, 0.929, 0.7678], ["O", 0.4259, 0.3709, 0.6819], ["O", 0.9965, 0.1931, 0.5633], ["Al", 0.3042, 0.187, 0.754], ["Al", 0.4541, 0.9424, 0.6536], ["Al", 0.5204, 0.3772, 0.7098], ["O", 0.5004, 0.9719, 0.9643], ["Ba", 0.2563, 0.0421, 0.683], ["O", 0.3679, 0.2039, 0.9641], ["Ba", 0.5397, 0.3856, 0.8752], ["O", 0.0473, 0.3892, 0.9189], ["O", 0.4062, 0.2143, 0.7258], ["O", 0.0694, 0.8331, 0.7824], ["O", 0.0793, 0.2957, 0.6752], ["Al", 0.229, 0.1516, 0.8833], ["O", 0.61, 0.5529, 0.9114], ["Ba", 0.6433, 0.5605, 0.6116], ["Ba", 0.7869, 0.7962, 0.9013], ["Ba", 0.3172, 0.5452, 0.6759], ["O", 0.5534, 0.6224, 0.7822], ["Ba", 0.5937, 0.1238, 0.7263], ["O", 0.6457, 0.8127, 0.9626], ["Ba", 0.9793, 0.1484, 0.7181], ["O", 0.7863, 0.1258, 0.8451], ["O", 0.7386, 0.8772, 0.576], ["O", 0.5311, 0.0023, 0.5764], ["Ba", 0.0842, 0.8001, 0.8711], ["O", 0.8999, 0.9674, 0.7902], ["O", 0.3539, 0.6675, 0.9642], ["O", 0.6615, 0.2799, 0.8977], ["O", 0.333, 0.8921, 0.8038], ["O", 0.1165, 0.5685, 0.8656], ["Ba", 0.1104, 0.5861, 0.8167], ["Ba", 0.1688, 0.6961, 0.9342], ["Ba", 0.4054, 0.1037, 0.6025], ["O", 0.7224, 0.9451, 0.7161], ["Ba", 0.1885, 0.4593, 0.7547], ["O", 0.6786, 0.3372, 0.5764], ["Ba", 0.8861, 0.3248, 0.8779], ["O", 0.5593, 0.533, 0.7274], ["O", 0.851, 0.4897, 0.62], ["Ba", 0.46, 0.0876, 0.9239], ["Ba", 0.242, 0.3897, 0.5945], ["O", 0.8621, 0.8, 0.7483], ["O", 0.3114, 0.2595, 0.9106], ["O", 0.3484, 0.3618, 0.7609], ["Al", 0.0586, 0.1546, 0.6557], ["Ba", 0.7826, 0.7525, 0.7062], ["O", 0.4901, 0.5261, 0.5766], ["Ba", 0.1334, 0.6931, 0.608], ["O", 0.6698, 0.4985, 0.9777], ["Al", 0.0139, 0.3443, 0.9513], ["O", 0.2949, 0.645, 0.5778], ["Ba", 0.7856, 0.1661, 0.5967], ["O", 0.3274, 0.067, 0.8761], ["O", 0.1562, 0.6538, 0.7653], ["O", 0.978, 0.4666, 0.5744], ["O", 0.2244, 0.1852, 0.6441], ["Al", 0.4254, 0.0482, 0.7851], ["O", 0.5011, 0.0469, 0.6818], ["Ba", 0.1199, 0.0814, 0.942], ["Ba", 0.7849, 0.4822, 0.9323], ["Ba", 0.3387, 0.3411, 0.8127], ["O", 0.123, 0.0744, 0.7489], ["O", 0.2355, 0.2696, 0.8592]]}, "definitions": "The barrier for holes is the channel's valence edge less the insulator's, and that for electrons is the insulator's conduction edge less the channel's. By our own rule, the glass's valence edge passes over one filled level for every 20 anions, which in oxides usually puts it 0.2 to 0.7 eV under the highest, and with nitrogen can put it further. Its conduction edge passes over up to as many empty levels that are spread over fewer than ten atoms.", "run_times": ["r²SCAN and HSE06 on the channel's crystal (4 atoms): 11 s on 16 vCPUs (Intel Xeon).", "melt, quench and vibrations of the glass with PET-MAD, 6 runs (99 atoms): 1,815 to 1,906 s each on 4 vCPUs (AMD EPYC).", "r²SCAN relaxation of the glass in the DFT code, 6 runs (99 atoms): 139 to 745 s each on 16 vCPUs (AMD EPYC, Intel Xeon).", "levels of the glass in the DFT code, once with HSE06 and twice with dielectric-dependent PBE0, 6 runs (99 atoms): 243 to 497 s each on 16 vCPUs (AMD EPYC, Intel Xeon).", "melt and quench of the insulator on the channel with PET-MAD, 10 runs (278 atoms): 665 to 1,303 s each on 16 vCPUs (AMD EPYC, Intel Xeon).", "r²SCAN relaxation of the stack in the DFT code, 10 runs (368 atoms): 548 to 1,265 s each on 16 vCPUs (AMD EPYC, Intel Xeon)."]}